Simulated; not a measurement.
{"formula": "Y3Co2B2N3", "space_group": "I4/mmm", "property": "orbital make-up of the electronic states", "method": {"name": "r²SCAN, with Löwdin's projections of the states", "program": "our DFT code", "known_error": "In our tests on 61 crystals, our DFT code and VASP agreed within 0.05 eV on a centre and 1 point on a share nine times in ten, but another choice of orbitals often changes a share by 10 to 60% of itself, and typically moves a centre by 0.1 eV, or by 0.3 for an early metal's d and 0.7 for a metal's p."}, "notes": ["Our DFT code projects the states on free atoms' orbitals, made orthogonal by Löwdin's method, and our own script averages over energy, so counts and shares are approximate.", "A shell's centre is the mean energy of the middle 80% of its filled states, over all its element's atoms, and its marks are the means around their 10% and 90% points. Its count includes its share of the bonds, so a formally empty shell has one too.", "What a shell has below the lowest energy that is counted, as in the 2s bands of N, O and F, is left out, so its count can be short.", "Energies are from the Fermi level, and states are counted down to −12 eV. A shell may have gaps between its marks, so its centre is a mean and needn't be a level. Weight in a distant band can pull a mark far out, and the centre too.", "Densities of states are of both spins, and are converged to about 5%, except beside narrow peaks and in dips. Those at the Fermi level are averaged over about 0.1 eV, so beside a steep edge they take in its tail.", "The rest of the states lies in shells that aren't named, such as most elements' outer s, or in no orbital, as between the atoms. Most metals' empty p shells aren't projected on, so their neighbours' counts and shares take in part of that weight.", "The d shell of Y is wide enough to take in part of the neighbours' states, so its weight in the filled states and at the Fermi level can be too high."], "caution": "The crystal's structure or ground state is in some doubt; see the notes after the results.", "structure": {"cell": {"a": 3.458, "c": 19.902}, "sites": [["Y", "2a", 0, 0, 0], ["Y", "4e", 0, 0, 0.3758], ["Co", "4d", 0, 0.5, 0.25], ["B", "4e", 0, 0, 0.1939], ["N", "2b", 0, 0, 0.5], ["N", "4e", 0, 0, 0.118]], "relaxed_in": "r²SCAN", "starting_structure": "a calculated one from the Alexandria database"}, "values": {"filled_shells": {"Y 4d": {"electrons_per_atom": 1.6, "centre_eV": -3.46, "lower_mark_eV": -6.6, "upper_mark_eV": -1.3}, "Co 3d": {"electrons_per_atom": 7.9, "centre_eV": -1.83, "lower_mark_eV": -4.2, "upper_mark_eV": -0.5}, "B 2p": {"electrons_per_atom": 2.3, "centre_eV": -4.17, "lower_mark_eV": -6.4, "upper_mark_eV": -1.1}, "N 2p": {"electrons_per_atom": 4.1, "centre_eV": -3.76, "lower_mark_eV": -6.3, "upper_mark_eV": -1.7}}, "states_at_the_fermi_level_per_eV_per_atom": 0.2, "mean_states_per_eV_per_atom_in_ranges_from_the_fermi_level": {"−1.5 to 0 eV": 0.56, "−0.3 to 0 eV": 0.28, "0 to 0.3 eV": 0.16, "0 to 1.5 eV": 0.27}, "shares_at_the_fermi_level_percent": {"Co 3d": 68, "Y 4d": 19, "B 2p": 6, "N 2p": 5, "the rest": 2}, "states_at_the_fermi_level_per_eV_per_atom_of_its_element": {"Y 4d": 0.12, "Co 3d": 0.66, "B 2p": 0.059, "N 2p": 0.03}}, "ground_state": {"method": "r²SCAN", "program": "our DFT code", "energy_above_hull_meV_per_atom": 0, "magnetic_order": "ferromagnetic", "kind_of_order_is_decided_in_this_method": false}, "notes_on_the_results": {"notes": ["Within 1.5 eV of the Fermi level the density of states, per eV and atom and averaged over about 0.1 eV, is highest (1.08) at the lower end of that range. Within 1.5 eV of the Fermi level it is lowest (0.14) at +0.25 eV.", "The remaining notes are on the crystal's structure and ground state.", "The magnetic order is undecided, since the lowest states are too close to rank with confidence. DFT often gives a metal weak moments that the real one lacks, so this one's may not be real."]}, "run_times": {"this_property": ["Our DFT code, r²SCAN single point with density of states (10 atoms, 10×10×10 k-mesh, 19×19×19 k-mesh for the density of states, spin-polarised): 56 s on 16 vCPUs (AMD EPYC)."]}}